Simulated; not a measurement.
{"formula": "CuInO3", "space_group": "R3m", "property": "phonon spectrum", "method": {"name": "harmonic phonons by finite displacements in r²SCAN", "program": "Our DFT code for the forces and phonopy 4.13 for the interpolation, with our own scripts for the force constants and sums", "known_error": "In our tests of r²SCAN, 11 of 136 crystals with a measured structure had an imaginary mode, and in 7 crystals whose lowest mode was at 20i to 73i cm⁻¹, VASP's lay within 9 cm⁻¹ of it."}, "notes": ["The electrons are smeared by 0.15 eV, which weakens any anomaly that comes from the Fermi surface.", "The zone's boundary is listed only where a wave doubles the cell.", "The k-points can move a metal's low modes far: in our tests a denser mesh raised one by half in one metal, and made a large imaginary one real in another.", "A negative frequency is an imaginary one.", "Wavevectors q are in the reciprocal axes of the conventional cell."], "caution": "Some of these results are doubtful; see the notes after them.", "values": {"has_imaginary_modes": null, "highest_frequency_cm-1": 713, "optical_frequencies_at_gamma_cm-1": [57, 57, 164, 164, 193, 373, 373, 392, 452, 452, 573, 648], "frequencies_at_zone_boundary_cm-1": {"q = (0, 0, 3/2)": [16, 16, 106, 106, 136, 136, 153, 181, 374, 374, 381, 453, 453, 537, 713], "q = (1/2, 0, 1/2)": [40, 103, 141, 205, 237, 246, 287, 377, 407, 420, 444, 476, 508, 600, 618], "q = (0, 1/2, 1)": [48, 98, 174, 188, 232, 246, 311, 352, 396, 415, 457, 492, 492, 581, 649]}, "dispersion_cm-1": {"(ζ, 0, 0)": {"ζ = 0": [0, 0, 0, 57, 57, 164, 164, 193, 373, 373, 392, 452, 452, 573, 648], "ζ = 1/8*": [-33, 44, 70, 141, 154, 188, 188, 202, 363, 373, 398, 456, 464, 576, 643], "ζ = 3/8*": [55, 82, 157, 188, 216, 241, 303, 361, 385, 394, 438, 476, 499, 599, 617], "ζ = 3/4*": [79, 96, 125, 146, 188, 222, 291, 309, 340, 382, 415, 463, 483, 557, 675], "ζ = 9/8*": [38, 70, 116, 142, 145, 184, 189, 207, 364, 366, 396, 461, 461, 545, 694], "ζ = 3/2": [48, 98, 174, 188, 232, 246, 311, 352, 396, 415, 457, 492, 492, 581, 649]}, "(ζ, ζ, 0)": {"ζ = 0": [0, 0, 0, 57, 57, 164, 164, 193, 373, 373, 392, 452, 452, 573, 648], "ζ = 1/24*": [-36, 20, 29, 108, 112, 169, 174, 191, 370, 373, 394, 454, 457, 574, 647], "ζ = 1/6*": [59, 85, 153, 170, 194, 215, 317, 326, 343, 382, 421, 470, 491, 590, 624], "ζ = 1/4*": [18, 133, 179, 209, 211, 245, 278, 396, 400, 408, 439, 484, 508, 601, 613], "ζ = 1/3": [18, 149, 187, 205, 223, 232, 276, 404, 422, 423, 429, 496, 522, 584, 629], "ζ = 1/2": [48, 98, 174, 188, 232, 246, 311, 352, 396, 415, 457, 492, 492, 581, 649]}, "(0, 0, ζ)": {"ζ = 0": [0, 0, 0, 57, 57, 164, 164, 193, 373, 373, 392, 452, 452, 573, 648], "ζ = 3/8*": [-9, -9, 51, 65, 65, 161, 161, 194, 373, 373, 390, 453, 453, 564, 662], "ζ = 1/2*": [-9, -9, 67, 70, 70, 159, 159, 194, 373, 373, 389, 453, 453, 558, 670], "ζ = 3/4*": [-6, -6, 81, 81, 97, 154, 154, 194, 373, 373, 386, 453, 453, 549, 687], "ζ = 9/8*": [12, 12, 98, 98, 134, 143, 143, 189, 373, 373, 382, 453, 453, 540, 706], "ζ = 3/2": [16, 16, 106, 106, 136, 136, 153, 181, 374, 374, 381, 453, 453, 537, 713]}}, "density_of_states": {"bin_width_cm-1": 40, "percent_of_modes": [2, 5, 4, 8, 9, 10, 4, 5, 4, 10, 9, 7, 8, 1, 5, 3, 3, 1], "percent_imaginary": 1.0}, "mean_frequency_cm-1": null, "zero_point_energy_meV_per_atom": null, "vibrational_entropy_J_per_K_mol_atoms": null, "isochoric_heat_capacity_J_per_K_mol_atoms": null}, "structure": {"cell": {"a": 3.403, "c": 16.849}, "sites": [["Cu", "3a", 0, 0, 0], ["In", "3a", 0, 0, 0.4954], ["O", "3a", 0, 0, 0.1089], ["O", "3a", 0, 0, 0.3392], ["O", "3a", 0, 0, 0.8906]], "relaxed_in": "r²SCAN", "starting_structure": "a calculated one from the Alexandria database"}, "ground_state": {"method": "r²SCAN", "program": "our DFT code", "energy_above_hull_meV_per_atom": 85, "magnetic_order": "none"}, "notes_on_the_results": {"notes": ["The force constants are from frozen waves at 4 distinct wavevectors, on a superlattice that is at least 6 Å across. The softest waves were calculated again with more k-points. One more wave was calculated, where the interpolation was imaginary. One further wave was calculated apart, and the interpolation doesn't use it.", "It isn't settled whether any mode is imaginary. The lowest calculated mode is 31i cm⁻¹ at q = (0, 1/8, 1/4). That mode's stiffness is within the calculation's noise of zero. It has 42% of its kinetic energy on In, 35% on Cu and 23% on O, and moves the atoms mostly perpendicular to c.", "The sums over the modes don't count as values, since they need every mode to be real, which is in doubt. With every imaginary mode, which is 1.0% of all, taken as a real one of the same size, the sums over the zone give a mean frequency of 328 cm⁻¹, a zero-point energy of 61.1 meV per atom, and at 298 K an entropy of 21.6 and a heat capacity of 19.7 J/(K·mol of atoms). The lowest gap in the spectrum runs from 516 to 537 cm⁻¹.", "It's calculated as a metal, without LO–TO splitting, so if the real crystal has a gap, the top of each band of modes may be too low.", "The dispersion's lines are in the reciprocal axes of the conventional cell, and run from Γ up to the wave that doubles the primitive cell. A point with * is interpolated, which is least sure for the lowest branches, and can make a real mode imaginary. On a superlattice under 10 Å across, a low mode with * can be off by half or more, as one was in our test of HfVGe. A mode with * that lies below the lowest calculated one may be the interpolation's own error. Here the interpolation may well make the lowest modes too soft.", "The remaining notes are on the crystal's structure and ground state.", "By the formula's charges, there are holes on its Cu or its anions, which r²SCAN may spread too far. So the real crystal may have moments or a gap, as most other salts with such holes do in our calculations."]}, "run_times": {"this_property": ["Our DFT code, r²SCAN single point, 4 runs (5 atoms): from 28 s (1,936 k-points) to 39 s (1,792 k-points) on 4 vCPUs (AMD EPYC), summing to 2.2 min.", "Our DFT code, r²SCAN single point, 77 runs: from 10 s (5 atoms, 1,936 k-points) to 6.0 min (40 atoms, 504 k-points) on 16 vCPUs, summing to 93 min.", "phonopy, phonon spectrum and thermal properties from given force constants (5 atoms): 2 s on 4 vCPUs (AMD EPYC).", "phonopy, phonon density of states from given force constants (5 atoms): 2 s on 4 vCPUs (AMD EPYC).", "phonopy, phonon dispersion from given force constants (5 atoms): 2 s on 4 vCPUs (AMD EPYC).", "Together these used 25 vCPU-hours."]}}